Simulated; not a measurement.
{"formula": "NaNi4S2", "space_group": "Cmmm", "property": "Bader charges", "method": {"name": "r²SCAN, with Bader's analysis of the density", "program": "our DFT code", "known_error": "In our tests on over 100 crystals, our DFT code's and VASP's mean charges of an element differed by 0.01 e in the median, and by about 0.3 e at most, in perchlorates, where our DFT code's match a calculation with all the electrons."}, "notes": ["Sites are numbered by element in the order of the structure's list, and are given only where an element's atoms differ by 0.05 e or more.", "A Bader charge is not an oxidation state: in a salt it's usually smaller, and in an alloy it also counts how the atoms share the space.", "Our own script averages the atoms' charges, and gives any maximum of the density on a bond between two like atoms of a non-metal or metalloid to those atoms.", "Electrons between the atoms, as in an electride, count as an atom's unless the density has a maximum there.", "The remaining notes are on the crystal's structure and ground state.", "r²SCAN can give a metal moments that are too large, or that the real one lacks, and can choose the wrong order."], "caution": "The crystal's structure or ground state is in some doubt; see the notes after the results.", "values": {"mean_charges_e": {"Na": 0.88, "Ni": 0.21, "S": -0.87}, "charges_of_unlike_sites_e": {"Ni1": 0.24, "Ni2": 0.19}, "mean_basin_volumes_Å3": {"Na": 9.5, "Ni": 11.2, "S": 22.9}}, "structure": {"cell": {"a": 3.569, "b": 15.595, "c": 3.594}, "sites": [["Na", "2a", 0, 0, 0], ["Ni", "4i", 0, 0.3077, 0], ["Ni", "4j", 0, 0.1941, 0.5], ["S", "4j", 0, 0.3894, 0.5]], "relaxed_in": "r²SCAN", "starting_structure": "a calculated one from the Alexandria database"}, "ground_state": {"method": "r²SCAN", "program": "our DFT code", "energy_above_hull_meV_per_atom": 31, "magnetic_order": "antiferromagnetic", "kind_of_order_is_decided_in_this_method": false}, "notes_on_the_results": {"notes": ["The remaining notes are on the crystal's structure and ground state.", "The magnetic order is undecided, since the lowest states are too close to rank with confidence."]}, "run_times": {"this_property": ["Our DFT code, r²SCAN single point with Bader charges (14 atoms, 540 k-points, spin-polarised): 86 s on 16 vCPUs (Intel Xeon)."]}}